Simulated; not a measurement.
{"formula": "Zn2Ni3SbO8", "space_group": "R-3m", "property": "relaxed structure and formation energy", "method": {"name": "r²SCAN+U (U = 2.4 eV on Ni)", "program": "dft", "known_error": "On oxides and halides with a U in our tests, it missed measured formation enthalpies by 0.03 eV per atom and volumes by 1% on average. Its competing phases and elements may have used any of our builds. Put on one zero, their energies agreed within 0.13 meV per atom in nine of ten, but about one magnetic run in fifty ended in another state."}, "notes": ["A learned potential took the relaxation's first steps, and DFT finished it. No distortion of lower symmetry was looked for, except any that an order of spins or orbitals brings, so the crystal may be unstable against one.", "The values with spin–orbit coupling rest on a further run, with no atom moved and the spins started along c. All the others leave it out.", "The hull is built from a list of measured and predicted phases of these elements, in the same method. Most of those were relaxed by a learned potential and then loosely by DFT, which in a few left the potential's cell as it was.", "The energies of the metals with a U, and of O₂, F₂ and Cl₂, each have a shift that is fitted to measured formation enthalpies.", "The states at the Fermi level are averaged over about 0.1 eV.", "A label such as O1 counts that element's sites, in the structure's order.", "The formation energy is relative to hcp Zn, Ni's fitted energy, rhombohedral Sb and O₂'s fitted energy.", "Our list of phases has no other structure of this formula, so none was compared.", "r²SCAN+U can choose the wrong magnetic order, or give one to a crystal that really has none."], "caution": "Some of these results are doubtful; see the notes after them.", "structure": {"cell": {"a": 5.91, "c": 14.903}, "sites": [["Zn", "6c", 0, 0, 0.3652], ["Ni", "9d", 0.5, 0, 0.5], ["Sb", "3a", 0, 0, 0], ["O", "6c", 0, 0, 0.2339], ["O", "18h", 0.1539, 0.8461, 0.082]], "relaxed_in": "r²SCAN+U (U = 2.4 eV on Ni)", "before_relaxation": {"source": "a calculated one, made by putting other elements into a structure from the Materials Project or the Crystallography Open Database and relaxing it with the learned potential PET-OMat", "space_group": "R-3m", "cell": {"a": 5.981, "c": 15.083}, "sites": [["Zn", "6c", 0, 0, 0.3645], ["Ni", "9d", 0.5, 0, 0.5], ["Sb", "3a", 0, 0, 0], ["O", "6c", 0, 0, 0.2339], ["O", "18h", 0.1538, 0.8462, 0.0822]]}}, "values": {"formation_energy_eV_per_atom": -1.49, "energy_above_hull_meV_per_atom": 0, "band_gap_eV": 0.0, "states_at_fermi_level_per_eV_per_atom": 0.18, "unenhanced_sommerfeld_coefficient_mJ_per_K2_per_mol_of_atoms": 0.42, "density_g_per_cm3": 6.15, "volume_Å3_per_atom": 10.73, "magnetic_order": "antiferromagnetic", "kind_of_order_is_decided_in_this_method": true, "net_moment_μB_per_formula_unit": 0.0, "formation_energy_with_spin_orbit_eV_per_atom": -1.487, "band_gap_with_spin_orbit_eV": 0.0, "states_at_fermi_level_with_spin_orbit_per_eV_per_atom": 0.18, "dimensions_of_bonding": 3, "is_polar": false, "nearest_neighbours_Å": {"Zn–O": 1.96, "Ni–O": 1.98, "Sb–O": 1.99}, "neighbours": {"Zn": "4 O (1 at 1.96 and 3 at 1.98 Å) [ZnO₄ tetrahedron]", "Ni": "6 O (2 at 1.98 and 4 at 2.07 Å) [NiO₆ octahedron, angles 82 to 98°]", "Sb": "6 O at 1.99 Å [SbO₆ octahedron, angles 86 to 94°]", "O1": "1 Zn at 1.96 Å and 3 Ni at 1.98 Å", "O2": "1 Zn at 1.98 Å, 1 Sb at 1.99 Å and 2 Ni at 2.07 Å"}, "shortest_distances_of_other_pairs_Å": {"Ni–Ni": 2.96, "Ni–Sb": 3.01, "Zn–Ni": 3.42, "Zn–Sb": 3.45, "Zn–Zn": 3.54}, "lowest_mixture_of_other_formulas": [{"formula": "Zn3Ni4Sb2O12", "space_group": "C2/c", "share_of_atoms": 0.75, "formation_energy_eV_per_atom": -1.551, "structure_is_from": "the Materials Project"}, {"formula": "ZnNi2O4", "space_group": "I4_1/a", "share_of_atoms": 0.25, "formation_energy_eV_per_atom": -1.222, "structure_is_from": "the Materials Project"}], "energy_above_that_mixture_meV_per_atom": -21}, "notes_on_the_results": {"notes": ["Through its 4 O, Zn shares corners with 9 Ni and 3 Sb. Through its 6 O, Ni shares edges with 4 Ni and 2 Sb, and corners with 6 Zn. Through its 6 O, Sb shares edges with 6 Ni, and corners with 6 Zn.", "The relaxed crystal is itself among the listed phases, one from our own calculations.", "Occupations of the d shells' natural orbitals, out of 1 for each spin, with U = 2.4 eV on Ni: Ni, majority 1.00 × 3, 0.99, 0.91 and minority 1.00 × 2, 0.99, 0.19, 0.15.", "The electrons with a U may settle in several states, and this is the lowest that a search found in this cell.", "Its Fermi level lies about 0.3 eV below a gap of about 1.6 eV, with 2 holes between them for every 28 atoms.", "The crystal comes out as a metal with its U, which suits insulators: a U favours moments, and an order of charges or orbitals that would open a gap can be missed."]}, "run_times": {"relaxation_and_ground_state": ["r²SCAN+U single point, 9 runs: from 8 s (14 atoms, 5×5×5 k-mesh, light settings) to 17 s (28 atoms, 64 k-points, spin-polarised, light settings) on 4 vCPUs (AMD EPYC), summing to 1.8 min.", "r²SCAN+U single point, 8 runs (spin-polarised): from 14 s (28 atoms, 64 k-points, light settings) to 23 s (28 atoms, 392 k-points) on 16 vCPUs (AMD EPYC), summing to 2.1 min.", "r²SCAN+U search for the lowest filling of the orbitals, 2 runs (16 k-points, spin-polarised, light settings): 8 s (14 atoms) and 15 s (28 atoms) on 4 vCPUs (AMD EPYC).", "r²SCAN+U relaxation (14 atoms, 320 k-points, spin-polarised, 5 steps): 14 s on 16 vCPUs (AMD EPYC).", "r²SCAN+U single point with band energies (28 atoms, 392 k-points, bands at 98 k-points, spin-polarised): 43 s on 16 vCPUs (AMD EPYC).", "r²SCAN+U single point with density of states (28 atoms, 64 k-points, 512-point k-mesh for the density of states, spin-polarised): 21 s on 16 vCPUs (AMD EPYC).", "r²SCAN+U+SOC single point with density of states (28 atoms, 64 k-points, 512-point k-mesh for the density of states): 89 s on 16 vCPUs (AMD EPYC).", "Together these used 87 vCPU-minutes."]}}